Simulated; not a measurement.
{"formula": "Y8RuZn2", "space_group": "C2/m", "property": "magnetic ground state among collinear orders", "method": {"name": "r²SCAN", "program": "dft", "known_error": "On metals with no moment on V to Ni or in an f shell in our tests, it told rightly whether a magnet has a net moment or is an antiferromagnet in 4 of 7, gave moments to 7 of 18 that have no magnetic order, and made weak magnets' moments several times too large. Its competing phases and elements may have used any of our builds. Put on one zero, their energies agreed within 0.13 meV per atom in nine of ten, but about one magnetic run in fifty ended in another state."}, "notes": ["The moments are spins alone, and a site's is that within a sphere whose radius is about 0.4 of its atom's shortest bond.", "A label such as Y1 counts that element's sites, in the structure's order.", "The polarisation is averaged over about 0.1 eV."], "caution": "Some of these results are doubtful; see the notes after them.", "values": {"magnetic_order": "ferromagnetic", "kind_of_order_is_decided_in_this_method": false, "net_moment_μB_per_formula_unit": 0.88, "magnetisation_T": 0.035, "site_moments_μB": {"Y1": 0.11, "Y3": 0.04, "Y4": 0.04, "Ru": 0.06}, "spin_polarisation_at_fermi_level_percent": 0, "list_of_orders": [{"order": "parallel spins", "energy_meV_per_magnetic_atom": 0}, {"order": "no moments", "energy_meV_per_magnetic_atom": 6.8}]}, "structure": {"cell": {"a": 17.595, "b": 5.182, "c": 6.756, "beta": 108.31}, "sites": [["Y", "4i", 0.0889, 0, 0.4334], ["Y", "4i", 0.1613, 0, 0.9688], ["Y", "4i", 0.3024, 0, 0.685], ["Y", "4i", 0.4725, 0, 0.2072], ["Ru", "2a", 0, 0, 0], ["Zn", "4i", 0.3168, 0, 0.2796]], "relaxed_in": "r²SCAN", "starting_structure": "a calculated one from the Alexandria database"}, "ground_state": {"method": "r²SCAN", "program": "dft", "energy_above_hull_meV_per_atom": 38}, "notes_on_the_results": {"notes": ["By their coarse meshes of k-points, the list's energies can be several meV off.", "The magnetic order is undecided, since a rougher run with opposed spins, which are slight within the atomic spheres, ended near or below parallel spins and wasn't followed up. The values are for the lowest of the other states. DFT often gives a metal weak moments that the real one lacks, so this one's may not be real.", "No state is clearly lower than this one, of those found from seven collinear starts. The list's distances and energies, per magnetic atom, are from rougher runs with fewer k-points, on the structure relaxed from parallel spins. With the full k-points, and relaxed only where that promised a gain, the best other state lies 6.5 meV per magnetic atom higher. One rougher run, whose opposed spins are slight within the atomic spheres, ended 0.5 meV per magnetic atom above parallel spins, and isn't counted among the other states. So parallel spins may lead by less or not at all. The atoms that count as magnetic here are 1/4 of the Y and all of the Ru."]}}